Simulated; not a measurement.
{"formula": "CaNiSi2O6", "space_group": "C2/c", "property": "altermagnetism and spin splitting", "method": {"name": "r²SCAN+U (U = 2.4 eV on Ni)", "program": "dft", "known_error": "Its classing of a given order agreed with a second analysis for all 137 antiferromagnets in our tests, so it is as sure as the calculated order and structure."}, "notes": ["The remaining notes are on the crystal's structure and ground state.", "In our tests on oxides of divalent Mn or Ni, the gap in r²SCAN with a U was mostly too narrow, by up to 1.8 eV.", "r²SCAN+U can choose the wrong magnetic order, or give one to a crystal that really has none."], "structure": {"cell": {"a": 9.764, "b": 8.89, "c": 5.24, "beta": 105.92}, "sites": [["Ca", "4e", 0, 0.2024, 0.25], ["Ni", "4e", 0, 0.5908, 0.25], ["Si", "8f", 0.2128, 0.0931, 0.7719], ["O", "8f", 0.1161, 0.413, 0.143], ["O", "8f", 0.1396, 0.2511, 0.6799], ["O", "8f", 0.1486, 0.0187, 0.0067]], "relaxed_in": "r²SCAN+U (U = 2.4 eV on Ni)", "starting_structure": "a measured one from the Crystallography Open Database"}, "values": {"is_altermagnet": false, "largest_spin_moment_within_a_sphere_μB": 1.73}, "ground_state": {"method": "r²SCAN+U", "program": "dft", "energy_above_hull_meV_per_atom": 0, "magnetic_order": "antiferromagnetic"}, "notes_on_the_results": {"notes": ["In the calculated order, spins are parallel out to 5.24 Å, and opposed in all of the Ni–Ni pairs at 5.63 Å and in all at 6.60 Å. The real crystal's pattern can be another.", "It isn't an altermagnet, since a translation takes one spin's atoms to the other's, which makes the two spins' bands the same at every k-point. None of the orders that were searched is one."]}}